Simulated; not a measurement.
{"formula": "MnFe5Al6", "space_group": "Cmmm", "property": "plasma frequency and Fermi velocity", "method": {"name": "r²SCAN", "program": "The DFT code and BoltzTraP2 26.3.1", "known_error": "In our tests on 28 metals, its plasma frequencies missed the measured ones by 13% in the median and were mostly too high, most of all in the magnets Fe and FeSn, at 1.7 and 2.6 times the measured."}, "notes": ["BoltzTraP2 interpolated the bands from 605 irreducible k-points. The sums over the Fermi surface are at 300 K, without spin–orbit coupling. The plasma frequency is Drude's, unscreened. All electrons are taken to have one mean free path λ, which isn't calculated. Correlations that make electrons heavier are left out.", "These are the figures of the magnetic order that is given, and can change much with that order.", "The remaining notes are on the crystal's structure and ground state.", "A non-collinear magnetic order, of which none was calculated, may be lower.", "r²SCAN can give a metal moments that are too large, or that the real one lacks, and can choose the wrong order."], "caution": "The crystal's structure or ground state is in some doubt; see the notes after the results.", "values": {"plasma_frequency_eV": 2.83, "rms_fermi_velocity_1e5_m_per_s": 3.4, "resistivity_times_mean_free_path_1e-16_ohm_m2": 21.8, "lowest_plasma_frequency_eV": 2.64, "highest_plasma_frequency_eV": 3.01, "resistivity_times_mean_free_path_along_best_axis_1e-16_ohm_m2": 19.4, "resistivity_times_mean_free_path_along_worst_axis_1e-16_ohm_m2": 24.4, "spin_polarisation_of_current_percent": -4}, "structure": {"cell": {"a": 3.734, "b": 11.231, "c": 7.416}, "sites": [["Mn", "2a", 0, 0, 0], ["Fe", "2d", 0, 0, 0.5], ["Fe", "4i", 0, 0.3313, 0], ["Fe", "4j", 0, 0.3329, 0.5], ["Al", "4l", 0, 0.5, 0.2503], ["Al", "8n", 0, 0.1668, 0.2503]], "relaxed_in": "r²SCAN", "starting_structure": "a calculated one from the Alexandria database"}, "ground_state": {"method": "r²SCAN", "program": "dft", "energy_above_hull_meV_per_atom": 0, "magnetic_order": "ferrimagnetic"}, "notes_on_the_results": {"notes": ["The plasma frequency is 3.01 eV along a, 2.83 along c and 2.64 along b, with a root mean square of 2.83.", "The resistivity times λ is 19.4 × 10⁻¹⁶ Ω m² along a, 22.3 along c and 24.4 along b, with a harmonic mean of 21.8.", "The mean plasma frequency is 1.96 eV for the majority spin and 2.04 eV for the minority spin, which add in squares. In these sums the two spins have 0.17 and 0.18 states per eV and atom, with root-mean-square velocities of 3.38 and 3.42 × 10⁵ m/s. With one relaxation time, the current's spin polarisation is 4%, in favour of the minority spin.", "The remaining notes are on the crystal's structure and ground state.", "The crystal's relaxation moved far from the starting structure."]}, "run_times": {"this_property": ["r²SCAN single point with band energies, 5 runs (12 atoms, 600 k-points, spin-polarised): from 17 s (bands at 102 k-points) to 27 s (bands at 320 k-points) on 16 vCPUs (AMD EPYC), summing to 2.0 min.", "BoltzTraP2, band interpolation and Boltzmann transport, 3 runs (12 atoms): from 4 s (12 bands, 102 irreducible k-points) to 6 s (12 bands, 605 irreducible k-points) on 4 vCPUs (AMD EPYC), summing to 15 s.", "Together these used 33 vCPU-minutes."]}}